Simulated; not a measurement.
{"formula": "LaYAs2", "space_group": "P4/mmm", "property": "orbital make-up of the electronic states", "method": {"name": "r²SCAN+rVV10, with Löwdin's projections of the states", "program": "our DFT code", "known_error": "In our tests on 61 crystals, our DFT code and VASP agreed within 0.05 eV on a centre and 1 point on a share nine times in ten, but another choice of orbitals often changes a share by 10 to 60% of itself, and typically moves a centre by 0.1 eV, or by 0.3 for an early metal's d and 0.7 for a metal's p."}, "notes": ["Our DFT code projects the states on free atoms' orbitals, made orthogonal by Löwdin's method, and our own script averages over energy, so counts and shares are approximate.", "A shell's centre is the mean energy of the middle 80% of its filled states, over all its element's atoms, and its marks are the means around their 10% and 90% points. Its count includes its share of the bonds, so a formally empty shell has one too.", "Energies are from the Fermi level, and states are counted down to −12 eV, or −17 for La 5d, Y 4d, As 4s and As 4p. A shell may have gaps between its marks, so its centre is a mean and needn't be a level. Weight in a distant band can pull a mark far out, and the centre too.", "Densities of states are of both spins, and are converged to about 5%, except beside narrow peaks and in dips. Those at the Fermi level are averaged over about 0.1 eV, so beside a steep edge they take in its tail.", "The rest of the states lies in shells that aren't named, such as most elements' outer s, or in no orbital, as between the atoms. Most metals' empty p shells aren't projected on, so their neighbours' counts and shares take in part of that weight.", "The d shells of La and Y are wide enough to take in part of the neighbours' states, so their weight in the filled states and at the Fermi level can be too high.", "The f shell of La is empty in the free atom, so its count is mixed in from other states, and its weight in the filled states and at the Fermi level depends much on the projection."], "caution": "The crystal's structure or ground state is in some doubt; see the notes after the results.", "structure": {"cell": {"a": 4.248, "c": 5.998}, "sites": [["La", "1a", 0, 0, 0], ["Y", "1d", 0.5, 0.5, 0.5], ["As", "1b", 0, 0, 0.5], ["As", "1c", 0.5, 0.5, 0]], "relaxed_in": "r²SCAN+rVV10", "starting_structure": "a calculated one from the Alexandria database"}, "values": {"filled_shells": {"La 5d": {"electrons_per_atom": 2.0, "centre_eV": null, "lower_mark_eV": null, "upper_mark_eV": -1.1}, "La 4f": {"electrons_per_atom": 0.2, "centre_eV": -1.37, "lower_mark_eV": -4.6, "upper_mark_eV": -0.5}, "Y 4d": {"electrons_per_atom": 1.8, "centre_eV": null, "lower_mark_eV": null, "upper_mark_eV": -1.0}, "As 4s": {"electrons_per_atom": 1.5, "centre_eV": -9.9, "lower_mark_eV": -10.6, "upper_mark_eV": -9.5}, "As 4p": {"electrons_per_atom": 4.0, "centre_eV": -1.92, "lower_mark_eV": -3.2, "upper_mark_eV": -0.9}}, "states_at_the_fermi_level_per_eV_per_atom": 0.055, "mean_states_per_eV_per_atom_in_ranges_from_the_fermi_level": {"−1.5 to 0 eV": 0.59, "−0.3 to 0 eV": 0.059, "0 to 0.3 eV": 0.051, "0 to 1.5 eV": 0.19}, "shares_at_the_fermi_level_percent": {"As 4p": 47, "La 5d": 22, "Y 4d": 21, "La 4f": 7, "the rest": 2}, "states_at_the_fermi_level_per_eV_per_atom_of_its_element": {"La 5d": 0.05, "La 4f": 0.015, "Y 4d": 0.047, "As 4s": 0.0, "As 4p": 0.052}}, "ground_state": {"method": "r²SCAN+rVV10", "program": "our DFT code", "energy_above_hull_meV_per_atom": 48, "magnetic_order": "none"}, "notes_on_the_results": {"notes": ["Part of La 5d lies far down, among the s bands, which pull its lower mark down to −9.2 eV, and can pull its centre too, which comes out at −2.65 eV, so neither is given as a value.", "Part of Y 4d lies far down, among the s bands, which pull its lower mark down to −8.4 eV, and can pull its centre too, which comes out at −2.38 eV, so neither is given as a value.", "Within 1.5 eV of the Fermi level the density of states, per eV and atom and averaged over about 0.1 eV, is highest (1.18) at the lower end of that range. Within 1.5 eV of the Fermi level it is lowest (0.034) at +0.05 eV.", "The remaining notes are on the crystal's structure and ground state.", "Another structure of this formula, one from Alexandria in space group R-3m, lies 36 meV per atom below the crystal."]}, "run_times": {"this_property": ["Our DFT code, r²SCAN+rVV10 single point with density of states (4 atoms, 486 k-points, 2,816-point k-mesh for the density of states): 37 s on 4 vCPUs (Intel Xeon)."]}}